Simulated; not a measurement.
{"material": "amorphous SiO₂/largely crystalline HfO₂ with an oxide layer of 75% C and 25% Al", "family": "dipole layers between amorphous silica and largely crystalline hafnia", "design": {"dopant": "C", "codopant": "Al", "share": 25}, "added_cations_1e14_per_cm2": {"Al": 1.81, "C": 5.44}, "method": "Learned potentials made this structure. NEP89 quenched the two films, and PET-MAD relaxed them, and then, with every mass set to 25 u, melted the middle of the stack at 5000 K, held it at 3200 K for 4.5 ps, cooled it to 1400 K in 9 ps and then to 100 K, and relaxed it. r²SCAN at 500 eV (PAW, Γ point, dipole correction) then relaxed it for up to 12 steps, towards 0.12 eV/Å. Atoms tagged 0 stayed where the potentials put them, and those tagged 2 moved as one body. The undoped stacks' and crystalline oxides' values were calculated beforehand in the DFT code, with the same PAW files. A threshold shift is the vacuum step of a blank, which is the same stack with a layer of HfO₂, less this stack's. In trials with C alone, no chain of bonds joined the silica to the hafnia in 12 of 16 cells. The shift of such a cell is that of two separate faces with the oxide between them, and not of a bonded gate stack. About half of the carbon was free CO₂.", "check_against_measurements": "This method missed its check: for six elements, differences between mean shifts were 0.32 V off, where 0.25 was allowed and predicting no change gives 0.44. That supports a large change's direction, and not its size. The other quantities are unchecked. Measured with Al alone, in other stacks: +40 mV for each 10¹⁴/cm² (Suarez-Segovia et al., IEEE Electron Device Letters), and +0.12 V for 0.56 nm of its oxide (Zheng et al., IEEE Transactions on Electron Devices, 2022). No measured shift was compared for C.", "limits": "There is no silicon channel, gate metal or fixed charge, and the layer was put at the interface by hand. The potentials have no explicit long-range electrostatics. PET-MAD's energies favour large dipoles more than r²SCAN's do, so it probably exaggerates differences between layers. The slab's free faces can set its gap. The melt's height is fixed by an assumed volume for each oxide, which the added thickness mostly repeats.", "note": "This is one small glass. Its step scatters from glass to glass by 0.6 to 1.2 V, depending on the layer, so only the mean of many is a prediction. A state's shares are as the DFT code divides it among the atoms, and another division would give other shares.", "zero_of_the_shifts": "The blank only adds HfO₂ to HfO₂, which should shift nothing, yet its vacuum step lies 0.26 ± 0.05 V from that of the stack with no layer, for an unknown cause. So the zero of these shifts is unsure by about that much, and those from the blank were mostly more negative than the measured ones.", "threshold_shift_of_all_cells_V": {"mean": -0.354, "standard_error": 0.119, "cells": 121, "mean_from_the_stack_with_no_layer": -0.088}, "left_out_of_the_mean_because": "the gap was under 0.2 eV", "r2SCAN": {"vacuum_step_hafnia_less_silica_eV": -2.08, "slab_gap_eV": 0.01, "highest_filled_state_shares": {"Si": 0.02, "O": 0.96, "Hf": 0.02, "C": 0.01, "Al": 0.0}, "lowest_empty_state_shares": {"Si": 0.02, "O": 0.96, "Hf": 0.02, "C": 0.01, "Al": 0.0}, "threshold_shift_V": 0.601, "largest_force_left_eV_per_angstrom": 0.32, "dopants": {"Al": {"effective_coordination_number": 3.77, "oxygen_bond_angstrom": 1.749, "share_of_its_oxygens_on_Si": 0.88, "share_of_its_oxygens_on_Hf": 0.0}, "C": {"effective_coordination_number": 2.25, "oxygen_bond_angstrom": 1.21, "share_of_its_oxygens_on_Si": 0.29, "share_of_its_oxygens_on_Hf": 0.21}}, "Si_O_Si_bridges": 41, "oxygens_on_one_Si": 14, "O_O_bonds": 0}, "structure_from_the_learned_potentials": {"cell_angstrom": [10.5, 10.5, 30.0], "elements": "Si O Si O O O O O O Si O O Si O O O Si O O O Si O O O Si O O O O O Si O Si Si Si Si Si Si O O O O O Si Si O O O Si O O Si O Si Si O O Si O Si O O O O Si O O O O O Si O O Hf O O O O O O O O Hf Hf O Hf O O Hf O O O O O O O O O Hf Hf Hf Hf Hf Hf Hf O Hf O O O O O Hf Hf Hf Hf O O O Hf O O O Hf O O O Hf O O O O O Hf Hf O O O O Hf O Hf O O C O Al O Al O C C C O O O O O C O C O O O O O O", "tags": "00101001100001000111111100000101000011100011011011010110011001000110111021122122111211212121211222121211122111121121221122221122221212211212122111111111111111111111111", "positions_angstrom": [[4.132, 8.754, 5.963], [2.688, 8.373, 5.261], [6.794, 9.037, 12.049], [7.721, 10.191, 6.324], [5.472, 1.424, 13.068], [3.812, 10.216, 6.571], [1.936, 1.716, 6.081], [4.163, 2.236, 10.282], [3.412, 10.248, 10.408], [5.612, 3.394, 6.675], [0.353, 2.418, 8.171], [10.269, 0.332, 6.677], [8.254, 7.881, 8.498], [9.249, 2.848, 10.312], [8.756, 3.938, 7.933], [3.432, 5.638, 8.381], [9.342, 2.672, 8.764], [1.634, 1.698, 10.689], [3.767, 8.618, 12.385], [2.759, 3.376, 12.272], [4.164, 8.887, 10.805], [4.766, 4.559, 10.781], [8.336, 5.707, 15.662], [1.199, 6.638, 9.785], [0.407, 1.832, 6.633], [3.043, 1.366, 8.351], [9.001, 9.326, 8.481], [4.945, 4.82, 6.251], [0.233, 7.231, 5.582], [10.315, 6.69, 11.84], [9.237, 6.753, 6.021], [3.588, 7.758, 9.84], [8.638, 3.799, 6.306], [2.546, 6.866, 9.006], [3.883, 5.871, 6.826], [1.753, 7.31, 6.108], [1.072, 5.89, 11.19], [4.823, 4.753, 14.916], [6.183, 5.664, 15.078], [9.83, 2.774, 5.806], [2.514, 5.866, 5.931], [5.71, 3.415, 8.279], [7.903, 2.498, 12.869], [5.878, 0.108, 17.242], [7.04, 8.724, 6.105], [4.485, 5.036, 13.367], [6.298, 9.048, 17.507], [8.46, 1.379, 8.287], [5.357, 3.234, 9.946], [7.335, 0.052, 11.922], [4.424, 7.41, 6.851], [8.686, 6.662, 11.461], [5.634, 8.903, 5.301], [3.67, 4.702, 12.031], [6.796, 1.615, 12.156], [9.16, 6.843, 7.644], [8.917, 5.226, 5.593], [2.997, 1.237, 9.945], [8.255, 7.176, 9.94], [3.354, 1.25, 6.782], [6.888, 8.104, 7.626], [8.34, 5.132, 11.749], [7.098, 3.296, 6.009], [4.581, 2.198, 6.271], [8.854, 0.055, 7.437], [6.542, 2.443, 10.723], [4.031, 8.145, 14.536], [1.863, 7.658, 7.728], [5.782, 8.839, 10.763], [2.568, 5.926, 11.867], [1.294, 3.026, 11.611], [8.114, 7.74, 5.358], [9.174, 1.548, 24.685], [6.8, 1.69, 19.386], [8.085, 5.053, 21.022], [6.365, 1.545, 24.735], [9.175, 5.05, 24.682], [8.056, 8.412, 21.1], [1.435, 3.297, 22.923], [3.931, 8.546, 24.686], [0.183, 5.047, 20.861], [0.356, 3.329, 19.044], [1.422, 8.573, 19.412], [10.47, 10.295, 24.311], [0.058, 8.546, 20.897], [4.068, 3.155, 20.593], [3.926, 1.553, 24.681], [5.664, 3.594, 19.502], [7.803, 1.547, 23.212], [2.762, 8.615, 21.088], [3.966, 6.796, 22.726], [5.25, 8.74, 20.474], [9.181, 8.548, 24.685], [5.298, 1.503, 20.914], [5.094, 0.482, 18.69], [3.922, 5.05, 24.686], [6.364, 5.046, 24.736], [3.96, 3.304, 22.726], [7.077, 5.011, 19.073], [5.22, 6.797, 24.312], [6.866, 8.355, 19.281], [2.554, 5.048, 23.21], [9.502, 3.32, 20.598], [9.488, 6.762, 20.593], [4.075, 6.981, 20.59], [6.686, 3.297, 22.922], [10.472, 6.797, 24.307], [2.802, 3.158, 19.088], [7.719, 10.242, 19.448], [8.082, 1.622, 21.098], [0.063, 1.526, 20.837], [9.212, 3.296, 22.728], [1.584, 5.052, 19.23], [1.402, 1.522, 19.334], [7.802, 5.047, 23.211], [4.105, 10.404, 20.465], [9.214, 10.295, 22.728], [1.116, 5.048, 24.733], [5.718, 6.425, 19.647], [9.341, 10.28, 20.607], [1.115, 1.546, 24.739], [6.372, 8.548, 24.737], [6.689, 10.296, 22.92], [5.215, 3.297, 24.309], [5.806, 8.848, 13.383], [5.054, 3.222, 15.259], [6.69, 6.798, 22.925], [5.222, 10.295, 24.31], [1.439, 10.297, 22.923], [3.965, 10.294, 22.729], [2.823, 6.959, 19.113], [9.215, 6.798, 22.725], [8.182, 3.259, 19.068], [2.558, 8.548, 23.212], [2.551, 1.548, 23.212], [2.724, 1.522, 21.056], [3.078, 5.058, 20.952], [1.441, 6.799, 22.918], [6.776, 5.071, 17.128], [10.466, 3.296, 24.312], [0.138, 10.265, 19.014], [7.807, 8.547, 23.213], [1.122, 8.546, 24.735], [2.62, 10.294, 19.094], [4.524, 8.497, 13.507], [7.025, 1.25, 17.423], [9.002, 3.467, 11.935], [8.192, 6.818, 18.991], [4.986, 1.618, 14.7], [1.862, 5.131, 17.221], [7.192, 5.488, 15.947], [2.508, 4.729, 16.17], [1.273, 8.466, 16.9], [7.912, 7.884, 12.265], [1.45, 10.441, 13.429], [3.025, 1.316, 14.409], [0.369, 6.786, 19.058], [2.116, 3.867, 15.406], [2.244, 0.609, 13.905], [0.084, 2.937, 12.637], [0.227, 2.26, 16.47], [5.089, 0.368, 15.874], [1.07, 1.623, 16.998], [3.684, 5.37, 15.974], [0.9, 4.349, 10.726], [1.053, 8.446, 15.808], [9.865, 2.812, 15.968]]}, "structure_after_r2SCAN": {"cell_angstrom": [10.5, 10.5, 30.0], "elements": "Si O Si O O O O O O Si O O Si O O O Si O O O Si O O O Si O O O O O Si O Si Si Si Si Si Si O O O O O Si Si O O O Si O O Si O Si Si O O Si O Si O O O O Si O O O O O Si O O Hf O O O O O O O O Hf Hf O Hf O O Hf O O O O O O O O O Hf Hf Hf Hf Hf Hf Hf O Hf O O O O O Hf Hf Hf Hf O O O Hf O O O Hf O O O Hf O O O O O Hf Hf O O O O Hf O Hf O O C O Al O Al O C C C O O O O O C O C O O O O O O", "tags": "00101001100001000111111100000101000011100011011011010110011001000110111021122122111211212121211222121211122111121121221122221122221212211212122111111111111111111111111", "positions_angstrom": [[4.132, 8.754, 5.963], [2.688, 8.373, 5.261], [6.825, 9.119, 11.988], [7.721, 10.191, 6.324], [5.549, 1.591, 12.945], [3.812, 10.216, 6.571], [1.936, 1.716, 6.081], [4.277, 2.166, 10.298], [3.402, 10.246, 10.41], [5.612, 3.394, 6.675], [0.353, 2.418, 8.171], [10.269, 0.332, 6.677], [8.254, 7.881, 8.498], [9.304, 2.859, 10.329], [8.756, 3.938, 7.933], [3.432, 5.638, 8.381], [9.342, 2.672, 8.764], [1.717, 1.775, 10.712], [3.819, 8.657, 12.406], [2.843, 3.447, 12.337], [4.166, 8.895, 10.799], [4.753, 4.567, 10.72], [8.604, 6.575, 15.417], [1.205, 6.599, 9.788], [0.407, 1.832, 6.633], [3.043, 1.366, 8.351], [9.001, 9.326, 8.481], [4.945, 4.82, 6.251], [0.233, 7.231, 5.582], [10.352, 6.774, 11.861], [9.237, 6.753, 6.021], [3.576, 7.738, 9.886], [8.638, 3.799, 6.306], [2.546, 6.866, 9.006], [3.883, 5.871, 6.826], [1.753, 7.31, 6.108], [1.105, 5.95, 11.234], [5.212, 5.01, 14.748], [6.58, 5.933, 14.787], [9.83, 2.774, 5.806], [2.514, 5.866, 5.931], [5.71, 3.415, 8.279], [8.001, 2.52, 12.822], [6.548, 0.472, 17.126], [7.04, 8.724, 6.105], [4.681, 5.21, 13.248], [6.941, 9.421, 17.356], [8.46, 1.379, 8.287], [5.375, 3.255, 9.902], [7.381, 0.127, 11.793], [4.424, 7.41, 6.851], [8.726, 6.737, 11.476], [5.634, 8.903, 5.301], [3.742, 4.777, 12.014], [6.88, 1.686, 12.034], [9.16, 6.843, 7.644], [8.917, 5.226, 5.593], [3.044, 1.245, 9.938], [8.272, 7.185, 9.955], [3.354, 1.25, 6.782], [6.888, 8.104, 7.626], [8.432, 5.192, 11.822], [7.098, 3.296, 6.009], [4.581, 2.198, 6.271], [8.854, 0.055, 7.437], [6.646, 2.564, 10.652], [4.02, 8.996, 14.588], [1.863, 7.658, 7.728], [5.788, 8.872, 10.742], [2.606, 5.972, 11.894], [1.389, 3.054, 11.671], [8.114, 7.74, 5.358], [9.774, 2.082, 24.499], [7.389, 2.217, 19.26], [8.677, 5.564, 20.805], [6.965, 2.08, 24.549], [9.775, 5.584, 24.496], [8.66, 8.957, 20.892], [2.035, 3.831, 22.737], [4.53, 9.08, 24.5], [0.79, 5.572, 20.697], [0.941, 3.864, 18.879], [2.035, 9.101, 19.208], [11.069, 10.829, 24.125], [0.664, 9.077, 20.696], [4.653, 3.686, 20.412], [4.525, 2.087, 24.495], [6.262, 4.101, 19.311], [8.402, 2.082, 23.026], [3.364, 9.146, 20.88], [4.566, 7.33, 22.54], [5.842, 9.246, 20.308], [9.781, 9.083, 24.499], [5.892, 2.025, 20.72], [5.758, 0.932, 18.521], [4.522, 5.584, 24.5], [6.964, 5.58, 24.55], [4.56, 3.838, 22.54], [7.673, 5.516, 18.875], [5.819, 7.331, 24.126], [7.458, 8.796, 19.159], [3.154, 5.582, 23.024], [10.086, 3.847, 20.42], [10.103, 7.279, 20.418], [4.663, 7.503, 20.416], [7.285, 3.831, 22.736], [11.072, 7.331, 24.121], [3.4, 3.702, 18.888], [8.34, 10.746, 19.249], [8.673, 2.149, 20.89], [0.667, 2.058, 20.658], [9.811, 3.83, 22.542], [2.175, 5.581, 19.104], [2.0, 2.061, 19.156], [8.402, 5.582, 23.025], [4.692, 10.912, 20.301], [9.814, 10.83, 22.542], [1.716, 5.582, 24.547], [6.326, 6.924, 19.493], [9.983, 10.808, 20.43], [1.715, 2.08, 24.553], [6.971, 9.083, 24.551], [7.288, 10.83, 22.733], [5.814, 3.832, 24.123], [5.858, 9.058, 13.347], [5.469, 3.503, 15.145], [7.29, 7.332, 22.739], [5.822, 10.83, 24.124], [2.038, 10.832, 22.737], [4.565, 10.828, 22.542], [3.429, 7.467, 18.916], [9.815, 7.333, 22.539], [8.761, 3.772, 18.859], [3.157, 9.082, 23.026], [3.151, 2.082, 23.026], [3.328, 2.059, 20.848], [3.67, 5.584, 20.76], [2.041, 7.333, 22.731], [7.257, 5.593, 16.885], [11.065, 3.83, 24.126], [0.754, 10.803, 18.835], [8.407, 9.082, 23.027], [1.722, 9.08, 24.548], [3.234, 10.836, 18.89], [4.549, 8.913, 13.502], [7.762, 1.577, 17.288], [9.107, 3.54, 11.931], [8.797, 7.294, 18.811], [5.328, 1.896, 14.608], [2.308, 5.653, 17.033], [7.538, 6.052, 15.7], [2.968, 5.202, 16.034], [1.658, 8.859, 16.752], [7.929, 7.963, 12.258], [1.767, 10.905, 13.518], [3.414, 1.513, 14.717], [0.971, 7.305, 18.892], [2.535, 4.358, 15.251], [2.598, 0.939, 14.096], [0.152, 2.952, 12.692], [0.572, 2.9, 16.397], [5.788, 0.738, 15.761], [1.406, 2.167, 16.801], [4.189, 5.724, 15.863], [0.892, 4.388, 10.853], [1.264, 8.666, 15.723], [10.232, 3.556, 15.985]]}, "run_times": ["melt and quench of 2 cells with the learned potential PET-MAD, 64 runs (167 atoms): 2,160 to 5,905 s each on 4 vCPUs (AMD EPYC, Intel Xeon).", "r²SCAN relaxation, 125 runs (167 atoms): 148 to 845 s each on 16 vCPUs (AMD EPYC, Intel Xeon).", "HSE06 single point, 4 runs (167 atoms): 375 to 515 s each on 16 vCPUs (AMD EPYC)."]}